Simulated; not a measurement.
{"formula": "Cs3RbZn2Cl8", "space_group": "P-3m1", "property": "relaxed structure and formation energy", "method": {"name": "r²SCAN+rVV10", "program": "dft"}, "notes": ["A learned potential took the relaxation's first steps, and DFT finished it. No distortion of lower symmetry was looked for, except any that an order of spins or orbitals brings, so the crystal may be unstable against one.", "The hull is built from a list of measured and predicted phases of these elements, in the same method. Most of those were relaxed by a learned potential and then loosely by DFT, which in a few left the potential's cell as it was.", "A label such as Cs1 counts that element's sites, in the structure's order.", "The formation energy is relative to bcc Cs, bcc Rb, hcp Zn and Cl₂ molecules.", "Our list of phases has no other structure of this formula, so none was compared.", "The gap of a halide in r²SCAN+rVV10 is typically 25 to 35% too narrow, by our tests."], "structure": {"cell": {"a": 7.499, "c": 9.698}, "sites": [["Cs", "1a", 0, 0, 0], ["Cs", "2d", "1/3", "2/3", 0.3735], ["Rb", "1b", 0, 0, 0.5], ["Zn", "2d", "1/3", "2/3", 0.8086], ["Cl", "2d", "1/3", "2/3", 0.0352], ["Cl", "6i", 0.175, 0.825, 0.7082]], "relaxed_in": "r²SCAN+rVV10", "before_relaxation": {"source": "a calculated one from the Alexandria database", "space_group": "P-3m1", "cell": {"a": 7.838, "c": 9.902}, "sites": [["Cs", "1a", 0, 0, 0], ["Cs", "2d", "1/3", "2/3", 0.3581], ["Rb", "1b", 0, 0, 0.5], ["Zn", "2d", "1/3", "2/3", 0.7965], ["Cl", "2d", "1/3", "2/3", 0.0217], ["Cl", "6i", 0.1778, 0.8222, 0.7025]]}}, "values": {"formation_energy_eV_per_atom": -1.975, "energy_above_hull_meV_per_atom": 55, "cohesive_energy_eV_per_atom": 3.19, "band_gap_eV": 5.25, "gap_is_direct": true, "least_direct_gap_eV": 5.25, "density_g_per_cm3": 3.16, "volume_Å3_per_atom": 33.74, "magnetic_order": "none", "dimensions_of_bonding": 3, "is_polar": false, "nearest_neighbours_Å": {"Zn–Cl": 2.2, "Rb–Cl": 3.04, "Cs–Cl": 3.28}, "neighbours": {"Cs1": "12 Cl (6 at 3.63 and 6 at 4.34 Å) [distorted CsCl₁₂ icosahedron]", "Cs2": "10 Cl (1 at 3.28, 6 at 3.83 and 3 at 3.84 Å)", "Rb": "6 Cl at 3.04 Å [RbCl₆ octahedron, angles 81 to 99°]", "Zn": "4 Cl (1 at 2.20 and 3 at 2.28 Å) [ZnCl₄ tetrahedron, angles 103 to 115°]", "Cl1": "1 Zn at 2.20 Å and 4 Cs (1 at 3.28 and 3 at 4.34 Å)", "Cl2": "1 Zn at 2.28 Å, 1 Rb at 3.04 Å and 4 Cs (1 at 3.63, 2 at 3.83 and 1 at 3.84 Å)"}, "lowest_mixture_of_other_formulas": [{"formula": "Cs2ZnCl4", "space_group": "Pnma", "share_of_atoms": 0.75, "formation_energy_eV_per_atom": -2.043, "structure_is_from": "the Materials Project"}, {"formula": "Rb2ZnCl4", "space_group": "Pnma", "share_of_atoms": 0.25, "formation_energy_eV_per_atom": -1.991, "structure_is_from": "the Materials Project"}], "energy_above_that_mixture_meV_per_atom": 55}, "notes_on_the_results": {"notes": ["No moments survive from a start with parallel spins.", "The band gap is direct, at Γ."], "on_the_method": {"known_error": "On compounds with a large volume per atom in our tests, it missed measured formation enthalpies by 0.06 eV per atom and volumes by 1.7% on average. Its competing phases and elements may have used any of our builds. Put on one zero, their energies agreed within 0.13 meV per atom in nine of ten, but about one magnetic run in fifty ended in another state."}}, "run_times": {"relaxation_and_ground_state": ["The learned potential PET-MAD, first guess at the structure, which DFT may not use (14 atoms): 13 s on 4 vCPUs (AMD EPYC).", "r²SCAN+rVV10 single point, 2 runs (14 atoms): 17 s (18 k-points, spin-polarised) and 18 s (100 k-points) on 4 vCPUs (Intel Xeon).", "r²SCAN+rVV10 relaxation (14 atoms, 18 k-points, 5 steps): 19 s on 4 vCPUs (Intel Xeon).", "r²SCAN+rVV10 single point with band energies (14 atoms, 18 k-points, bands at 24 k-points): 8 s on 16 vCPUs (Intel Xeon).", "r²SCAN+rVV10 single point with band energies (14 atoms, 18 k-points, bands at 3 k-points): 10 s on 4 vCPUs (Intel Xeon).", "Together these used 7.3 vCPU-minutes."]}}